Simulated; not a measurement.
{"formula": "Na2HfSe2S", "space_group": "C2/m", "property": "orbital make-up of the electronic states", "method": {"name": "r²SCAN, with Löwdin's projections of the states", "program": "our DFT code", "known_error": "In our tests on 61 crystals, our DFT code and VASP agreed within 0.05 eV on a centre and 1 point on a share nine times in ten, but another choice of orbitals often changes a share by 10 to 60% of itself, and typically moves a centre by 0.1 eV, or by 0.3 for an early metal's d and 0.7 for a metal's p."}, "notes": ["Our DFT code projects the states on free atoms' orbitals, made orthogonal by Löwdin's method, and our own script averages over energy, so counts and shares are approximate.", "A shell's centre is the mean energy of the middle 80% of its filled states, over all its element's atoms, and its marks are the means around their 10% and 90% points. Its count includes its share of the bonds, so a formally empty shell has one too.", "Energies are from the valence-band top, and states are counted down to −17 eV. A shell may have gaps between its marks, so its centre is a mean and needn't be a level. Weight in a distant band can pull a mark far out, and the centre too.", "The shares of the highest filled and the lowest empty state are means over any states that are degenerate with them. Those within 0.3 eV can differ, since a flatter band nearby can outweigh that state.", "The rest of the states lies in shells that aren't named, such as most elements' outer s, or in no orbital, as between the atoms. Most metals' empty p shells aren't projected on, so their neighbours' counts and shares take in part of that weight.", "These states are calculated without spin–orbit coupling, which would split Hf 5d and Se 4p.", "The remaining notes are on the crystal's structure and ground state.", "The gap in r²SCAN is typically 20 to 30% too narrow, by our tests."], "values": {"filled_shells": {"Hf 5d": {"electrons_per_atom": 2.5, "centre_eV": null, "lower_mark_eV": null, "upper_mark_eV": -1.3}, "Se 4p": {"electrons_per_atom": 4.9, "centre_eV": -1.77, "lower_mark_eV": -3.4, "upper_mark_eV": -0.5}, "S 3p": {"electrons_per_atom": 4.9, "centre_eV": -2.33, "lower_mark_eV": -3.7, "upper_mark_eV": -0.8}}, "shares_within_0.3_eV_of_the_valence_band_top_percent": {"Se 4p": 80, "S 3p": 16, "Hf 5d": 2, "the rest": 2}, "shares_within_0.3_eV_of_the_conduction_band_bottom_percent": {"Hf 5d": 72, "Se 4p": 7, "S 3p": 5, "the rest": 16}, "shares_of_the_highest_filled_state_percent": {"Se 4p": 80, "S 3p": 17, "Hf 5d": 2, "the rest": 1}, "shares_of_the_lowest_empty_state_percent": {"Hf 5d": 72, "S 3p": 5, "Se 4p": 4, "the rest": 20}}, "structure": {"cell": {"a": 6.858, "b": 11.75, "c": 7.118, "beta": 108.7}, "sites": [["Na", "2a", 0, 0, 0], ["Na", "2d", 0, 0.5, 0.5], ["Na", "4g", 0, 0.3479, 0], ["Hf", "4h", 0, 0.1619, 0.5], ["Se", "8j", 0.2441, 0.1807, 0.2729], ["S", "4i", 0.206, 0, 0.7144]], "relaxed_in": "r²SCAN", "starting_structure": "a calculated one from the Open Quantum Materials Database"}, "ground_state": {"method": "r²SCAN", "program": "our DFT code", "energy_above_hull_meV_per_atom": 4, "magnetic_order": "none"}, "notes_on_the_results": {"notes": ["Part of Hf 5d lies far down, among the s bands, which pull its lower mark down to −10.5 eV, and can pull its centre too, which comes out at −3.24 eV, so neither is given as a value."]}, "run_times": {"this_property": ["Our DFT code, r²SCAN single point with density of states (12 atoms, 100 k-points, 900-point k-mesh for the density of states): 51 s on 16 vCPUs (Intel Xeon)."]}}